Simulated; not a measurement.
{"formula": "Pb2UO2(PO4)2", "space_group": "P-1", "property": "vacancy", "of": {"defect": "O vacancy", "site": ["O", "2i", 0.3569, 0.3631, 0.8921], "charge": 0}, "method": {"name": "r²SCAN supercell, relaxed in a fixed cell", "program": "dft", "known_error": "In 25 pure metals the vacancy's energy was 0.3 eV from the measured one on average and up to 1.1 eV off, and O's in twelve oxides 0.8 eV and up to 1.9; no alloy or metallic compound was checked, and of magnetic compounds only two oxides, whose O vacancies were 0.3 and 0.9 eV too high."}, "notes": ["It is in a supercell of 90 atoms that repeats every 10.3 Å.", "In the compound the chemical potential of O is at most its element's, and wherever it is lower, the vacancy costs less by as much.", "Only the neutral defect was calculated, though in a crystal with a gap a charged one may cost less.", "An element's sites are numbered in the order in which the structure lists them.", "The values leave out spin–orbit coupling.", "The remaining notes are on the crystal's structure and ground state.", "Where empty 5f levels set the gap, that in r²SCAN can be far narrower than a hybrid functional's, and we haven't tested it against measurement.", "With spin–orbit coupling a gap in r²SCAN is usually too narrow, so it needn't be nearer the real one than the gap without."], "caution": "Some of these results are doubtful; see the notes after them.", "values": {"formation_energy_with_its_atom_put_in_its_element_eV": 3.77, "the_same_with_no_atom_moved_eV": 4.09, "element_as": "O₂ molecules", "change_of_net_moment_muB": 2.0}, "structure": {"cell": {"a": 6.682, "b": 6.873, "c": 10.485, "alpha": 86.09, "beta": 78.15, "gamma": 81.61}, "sites": [["Pb", "2i", 0.233, 0.45, 0.2274], ["Pb", "2i", 0.2259, 0.7993, 0.548], ["U", "2i", 0.3856, 0.1164, 0.8395], ["P", "2i", 0.1329, 0.9663, 0.1823], ["P", "2i", 0.2208, 0.3165, 0.5501], ["O", "2i", 0.0345, 0.1399, 0.851], ["O", "2i", 0.0436, 0.1601, 0.2475], ["O", "2i", 0.0923, 0.1637, 0.5205], ["O", "2i", 0.0876, 0.4829, 0.6329], ["O", "2i", 0.2651, 0.8273, 0.2659], ["O", "2i", 0.2993, 0.0046, 0.0587], ["O", "2i", 0.3371, 0.413, 0.425], ["O", "2i", 0.3569, 0.3631, 0.8921], ["O", "2i", 0.3811, 0.2048, 0.6258], ["O", "2i", 0.4272, 0.8662, 0.7881]], "relaxed_in": "r²SCAN", "starting_structure": "a measured one from the Crystallography Open Database"}, "ground_state": {"method": "r²SCAN", "program": "dft", "energy_above_hull_meV_per_atom": 0, "magnetic_order": "none"}, "notes_on_the_results": {"notes": ["Those differ slightly, which adds to the error of any difference between the runs, and can by itself fail a check.", "Of the sites that DFT relaxed, the cheapest is O8.", "Relaxing moves the nearest atom, U, by 0.19 Å outwards. The only distance that shortens by 0.4 Å or more, to under 3.6 Å, is O–Pb, from 2.89 to 2.44 Å.", "The crystal's gap in r²SCAN is 2.12 eV, and the vacancy leaves 1.0 electrons in it, about 1.6 eV above the valence band, and 1.0 electrons in levels about 0.1 eV under the conduction band. In so small a cell, the vacancy's energy can lie 0.5 eV from a lone one's.", "A learned potential (PET-OMat) gave DFT its first guesses, and found no other low minimum by pushing the atoms around this vacancy. From the undistorted crystal, DFT reached the same energy. Also relaxed: O10, 0.08 eV higher (its largest move is O's 0.45 Å and its highest filled level lies about 2.1 eV above the valence band); O3, 0.64 eV higher (its largest move is O's 0.46 Å, its shortest new contact is P–Pb at 2.98 Å and its highest filled level lies about 1.0 eV above the valence band); O4, 0.68 eV higher (its largest move is O's 0.43 Å, its shortest new contact is P–Pb at 2.94 Å and its highest filled level lies about 0.9 eV above the valence band); O2, 0.68 eV higher; O7, 0.73 eV higher; O5, 0.93 eV higher; O9, 0.95 eV higher; O6, 1.07 eV higher; O1, 1.08 eV higher."]}, "run_times": {"this_property": ["The learned potential PET-OMat, relaxations of a supercell with a vacancy (89 atoms, 10 defect positions): 4.0 min on 16 vCPUs (Intel Xeon).", "r²SCAN relaxation in a fixed cell, 20 runs (6 k-points): from 39 s (89 atoms, 7 steps) to 3.9 min (89 atoms, spin-polarised, 9 steps) on 16 vCPUs (AMD EPYC), summing to 26 min.", "r²SCAN single point, 9 runs (89 atoms, spin-polarised): from 4.1 min to 35 min (both of those: 6 k-points) on 16 vCPUs (AMD EPYC), summing to 2.5 h.", "r²SCAN relaxation in a fixed cell, 2 runs (89 atoms, 6 k-points, spin-polarised, 9 steps): 29 to 33 min each on 16 vCPUs (AMD EPYC).", "r²SCAN single point (30 atoms, 18 k-points): 21 s on 4 vCPUs (AMD EPYC).", "r²SCAN single point, 38 runs: from 12 s (30 atoms, 36 k-points) to 2.5 min (89 atoms, 6 k-points, spin-polarised) on 16 vCPUs (AMD EPYC), summing to 33 min.", "Together these used 74 vCPU-hours.", "Its runs, timed or not, include those on the perfect crystal, but not any shared ones behind its element's energy."]}}